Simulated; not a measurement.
{"formula": "Mn7Pd9", "space_group": "I4/mmm", "property": "shifts of the vibrations at Γ with pressure", "method": {"name": "harmonic modes at Γ, from force constants by displacements in r²SCAN, in cells with 2% less and more volume, with the shape and atoms relaxed, in the same magnetic order", "program": "The DFT code, with our own scripts for the modes and their slopes", "known_error": "In our only test on a metal, Sb, the slope was nearly twice the measured one, while in 14 insulators without moments, half of 62 measured slopes, all under 10 cm⁻¹ per GPa, were met within 0.4."}, "notes": ["A Grüneisen parameter is −d ln ν/d ln V, and a slope is that times the frequency over the bulk modulus, both at zero pressure and 0 K.", "In our tests, two codes' Grüneisen parameters differed by up to 0.15 for lines above 170 cm⁻¹, and mostly by up to 0.4 for those from 90 to 150, and none under 90 was compared. For a line near 90 cm⁻¹ that pressure softens fast, they were −5.9 and −4.4.", "The k-points can move a metal's low modes far: in our tests a denser mesh raised one by half in one metal, and made a large imaginary one real in another.", "The remaining notes are on the crystal's structure and ground state.", "r²SCAN can give a metal moments that are too large, or that the real one lacks, and can choose the wrong order.", "r²SCAN's large moments on Mn made several metals' volumes over 5% too large in our tests."], "caution": "Some of these results are doubtful; see the notes after them.", "structure": {"cell": {"a": 8.037, "c": 7.321}, "sites": [["Mn", "2a", 0, 0, 0], ["Mn", "4c", 0, 0.5, 0], ["Mn", "8h", 0.2589, 0.2589, 0], ["Pd", "2b", 0, 0, 0.5], ["Pd", "16n", 0, 0.2518, 0.2399]], "relaxed_in": "r²SCAN", "starting_structure": "a calculated one from the Materials Cloud three-dimensional crystals database, as copied in the data set Massive Atomic Diversity"}, "values": {"highest_mode_slope_cm-1_per_GPa": 2.9, "highest_mode_gruneisen_parameter": 1.85, "least_gruneisen_parameter_of_modes_from_50_cm-1": 1.3, "modes": [{"frequency_cm-1": 87, "symmetry": "Eu", "allowed_in": "infrared", "gruneisen_parameter": 1.4, "slope_cm-1_per_GPa": 0.8, "kinetic_energy_and_motion": "Pd 83%, Mn 17%"}, {"frequency_cm-1": 100, "symmetry": "A1g", "allowed_in": "Raman", "gruneisen_parameter": 1.7, "slope_cm-1_per_GPa": 1.2, "kinetic_energy_and_motion": "Pd 72%, Mn 28%"}, {"frequency_cm-1": 101, "symmetry": "B1g", "allowed_in": "Raman", "gruneisen_parameter": 1.3, "slope_cm-1_per_GPa": 0.9, "kinetic_energy_and_motion": "Pd 78%, Mn 22%"}, {"frequency_cm-1": 101, "symmetry": "A2g", "allowed_in": "neither Raman nor infrared", "gruneisen_parameter": 1.4, "slope_cm-1_per_GPa": 1.0, "kinetic_energy_and_motion": "Pd 100%"}, {"frequency_cm-1": 103, "symmetry": "A2u", "allowed_in": "infrared", "gruneisen_parameter": 2.3, "slope_cm-1_per_GPa": 1.6, "kinetic_energy_and_motion": "Pd 87%"}, {"frequency_cm-1": 115, "symmetry": "Eg", "allowed_in": "Raman", "gruneisen_parameter": 2.1, "slope_cm-1_per_GPa": 1.7, "kinetic_energy_and_motion": "Pd 77%, Mn 23%"}, {"frequency_cm-1": 118, "symmetry": "B1g", "allowed_in": "Raman", "gruneisen_parameter": 1.5, "slope_cm-1_per_GPa": 1.2, "kinetic_energy_and_motion": "Pd 90%"}, {"frequency_cm-1": 122, "symmetry": "B2u", "allowed_in": "neither Raman nor infrared", "gruneisen_parameter": 2.2, "slope_cm-1_per_GPa": 1.9, "kinetic_energy_and_motion": "Pd 72%, Mn 28%"}, {"frequency_cm-1": 131, "symmetry": "Eg", "allowed_in": "Raman", "gruneisen_parameter": 2.3, "slope_cm-1_per_GPa": 2.1, "kinetic_energy_and_motion": "Pd 99%"}, {"frequency_cm-1": 134, "symmetry": "B1u", "allowed_in": "neither Raman nor infrared", "gruneisen_parameter": 2.6, "slope_cm-1_per_GPa": 2.4, "kinetic_energy_and_motion": "Pd 100%"}, {"frequency_cm-1": 138, "symmetry": "B2u", "allowed_in": "neither Raman nor infrared", "gruneisen_parameter": 1.9, "slope_cm-1_per_GPa": 1.8, "kinetic_energy_and_motion": "Pd 100%"}, {"frequency_cm-1": 138, "symmetry": "Eu", "allowed_in": "infrared", "gruneisen_parameter": 2.0, "slope_cm-1_per_GPa": 1.9, "kinetic_energy_and_motion": "Pd 69%, Mn 31%"}, {"frequency_cm-1": 144, "symmetry": "Eu", "allowed_in": "infrared", "gruneisen_parameter": 2.0, "slope_cm-1_per_GPa": 2.0, "kinetic_energy_and_motion": "Mn 65%, Pd 35%"}, {"frequency_cm-1": 145, "symmetry": "A1u", "allowed_in": "neither Raman nor infrared", "gruneisen_parameter": 2.5, "slope_cm-1_per_GPa": 2.5, "kinetic_energy_and_motion": "Pd 100%"}, {"frequency_cm-1": 152, "symmetry": "Eg", "allowed_in": "Raman", "gruneisen_parameter": 2.3, "slope_cm-1_per_GPa": 2.5, "kinetic_energy_and_motion": "Pd 100%"}, {"frequency_cm-1": 161, "symmetry": "Eu", "allowed_in": "infrared", "gruneisen_parameter": 2.0, "slope_cm-1_per_GPa": 2.2, "kinetic_energy_and_motion": "Mn 62%, Pd 38%"}, {"frequency_cm-1": 173, "symmetry": "A2u", "allowed_in": "infrared", "gruneisen_parameter": 2.27, "slope_cm-1_per_GPa": 2.7, "kinetic_energy_and_motion": "Pd 59%, Mn 41%"}, {"frequency_cm-1": 176, "symmetry": "B2g", "allowed_in": "Raman", "gruneisen_parameter": 2.41, "slope_cm-1_per_GPa": 2.9, "kinetic_energy_and_motion": "Pd 81%, Mn 19%"}, {"frequency_cm-1": 182, "symmetry": "A1g", "allowed_in": "Raman", "gruneisen_parameter": 2.52, "slope_cm-1_per_GPa": 3.2, "kinetic_energy_and_motion": "Pd 94%"}, {"frequency_cm-1": 184, "symmetry": "Eu", "allowed_in": "infrared", "gruneisen_parameter": 1.92, "slope_cm-1_per_GPa": 2.4, "kinetic_energy_and_motion": "Mn 72%, Pd 28%"}, {"frequency_cm-1": 185, "symmetry": "B2g", "allowed_in": "Raman", "gruneisen_parameter": 2.11, "slope_cm-1_per_GPa": 2.7, "kinetic_energy_and_motion": "Mn 81%, Pd 19%"}, {"frequency_cm-1": 185, "symmetry": "A2g", "allowed_in": "neither Raman nor infrared", "gruneisen_parameter": 1.69, "slope_cm-1_per_GPa": 2.2, "kinetic_energy_and_motion": "Mn 100%"}, {"frequency_cm-1": 187, "symmetry": "A2u", "allowed_in": "infrared", "gruneisen_parameter": 2.21, "slope_cm-1_per_GPa": 2.9, "kinetic_energy_and_motion": "Mn 85%"}, {"frequency_cm-1": 194, "symmetry": "B1u", "allowed_in": "neither Raman nor infrared", "gruneisen_parameter": 2.05, "slope_cm-1_per_GPa": 2.8, "kinetic_energy_and_motion": "Mn 100%"}, {"frequency_cm-1": 195, "symmetry": "B1g", "allowed_in": "Raman", "gruneisen_parameter": 2.13, "slope_cm-1_per_GPa": 2.9, "kinetic_energy_and_motion": "Mn 68%, Pd 32%"}, {"frequency_cm-1": 198, "symmetry": "Eu", "allowed_in": "infrared", "gruneisen_parameter": 1.95, "slope_cm-1_per_GPa": 2.7, "kinetic_energy_and_motion": "Mn 71%, Pd 29%"}, {"frequency_cm-1": 198, "symmetry": "A1g", "allowed_in": "Raman", "gruneisen_parameter": 2.25, "slope_cm-1_per_GPa": 3.1, "kinetic_energy_and_motion": "Mn 66%, Pd 34%"}, {"frequency_cm-1": 208, "symmetry": "Eg", "allowed_in": "Raman", "gruneisen_parameter": 2.32, "slope_cm-1_per_GPa": 3.3, "kinetic_energy_and_motion": "Mn 76%, Pd 24%"}, {"frequency_cm-1": 215, "symmetry": "Eu", "allowed_in": "infrared", "gruneisen_parameter": 2.02, "slope_cm-1_per_GPa": 3.0, "kinetic_energy_and_motion": "Mn 78%, Pd 22%"}, {"frequency_cm-1": 217, "symmetry": "A2u", "allowed_in": "infrared", "gruneisen_parameter": 2.3, "slope_cm-1_per_GPa": 3.4, "kinetic_energy_and_motion": "Mn 67%, Pd 33%"}, {"frequency_cm-1": 218, "symmetry": "A2u", "allowed_in": "infrared", "gruneisen_parameter": 2.16, "slope_cm-1_per_GPa": 3.2, "kinetic_energy_and_motion": "Mn 66%, Pd 34%"}, {"frequency_cm-1": 220, "symmetry": "B2u", "allowed_in": "neither Raman nor infrared", "gruneisen_parameter": 2.22, "slope_cm-1_per_GPa": 3.4, "kinetic_energy_and_motion": "Mn 72%, Pd 28%"}, {"frequency_cm-1": 231, "symmetry": "Eu", "allowed_in": "infrared", "gruneisen_parameter": 1.85, "slope_cm-1_per_GPa": 2.9, "kinetic_energy_and_motion": "Mn 75%, Pd 25%"}], "bulk_modulus_GPa": 145, "percent_change_of_axes_for_1_percent_of_volume": {"a": 0.39, "c": 0.21}}, "ground_state": {"method": "r²SCAN", "program": "dft", "energy_above_hull_meV_per_atom": 0, "magnetic_order": "ferrimagnetic"}, "notes_on_the_results": {"notes": ["If it's really a metal, free electrons largely hide the infrared lines.", "A separate calculation of its harmonic spectrum, by frozen waves, found no imaginary mode at its own wavevectors."]}, "run_times": {"this_property": ["r²SCAN relaxation in a fixed cell, 5 runs (16 atoms, 360 k-points, spin-polarised): from 22 s (1 step) to 51 s (3 steps) on 16 vCPUs (AMD EPYC), summing to 2.8 min.", "r²SCAN finite-difference Γ-point phonons with their ground state, 3 runs (16 atoms, 360 k-points, spin-polarised): 14 to 19 min each on 16 vCPUs (AMD EPYC), summing to 50 min.", "Together these used 14 vCPU-hours."]}}